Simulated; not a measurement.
{"formula": "Bi2Ge2S5", "space_group": "P-3m1", "property": "point defect", "of": {"defect": "Bi vacancy"}, "method": {"name": "HSE06 supercell at one k-point, with the atoms held where r²SCAN+rVV10 left them after a search in PBEsol, and corrected for its size", "program": "VASP 6.6.1, with our DFT code for the band gap and the permittivities, and pydefect 0.10.1 for the correction"}, "notes": ["At a charge of −1 or above, the vacancy's holes can bond the anions around it in many ways. So further starting structures brought those anions together, or moved one towards the empty site. The most promising new structures, if any, were also relaxed in r²SCAN+rVV10, and count where it finds them clearly lower. A still lower one isn't ruled out.", "Only the nearest neighbours are listed, so longer bonds may be left out.", "The remaining notes are on the crystal's structure and ground state.", "The ground state's two gaps alone don't show whether spin–orbit coupling has inverted the bands.", "Without spin–orbit coupling, the gap in r²SCAN+rVV10 of a compound of Pb, Bi or Po can be far wider than the real one, as it is in PbTe and Bi₂Te₃.", "With spin–orbit coupling a gap in r²SCAN+rVV10 is usually too narrow, unless the bands are inverted, so it needn't be nearer the real one than the gap without."], "caution": "Some of these results are doubtful; see the notes after them.", "values": {"host_band_gap_eV": 0.98, "stable_charges": [1, -3], "transition_levels": [{"charges": "+1/-3", "above_valence_band_eV": 0.11, "below_conduction_band_eV": 0.87}]}, "structure": {"cell": {"a": 3.925, "c": 15.657}, "sites": [["Bi", "2c", 0, 0, 0.3154], ["Ge", "2d", "1/3", "2/3", 0.0971], ["S", "1a", 0, 0, 0], ["S", "2d", "1/3", "2/3", 0.4099], ["S", "2d", "1/3", "2/3", 0.8074]], "relaxed_in": "r²SCAN+rVV10", "starting_structure": "a calculated one, made by putting other elements into a structure from the Materials Project or the Crystallography Open Database and relaxing it with the learned potential PET-OMat"}, "ground_state": {"method": "r²SCAN+rVV10", "program": "our DFT code", "energy_above_hull_meV_per_atom": 85, "magnetic_order": "none"}, "notes_on_the_results": {"notes": ["By its imaginary polar vibration the perfect crystal would distort at 0 K, and these numbers are for the undistorted form.", "Charges from +1 to −3 were calculated, in a supercell of 63 atoms whose images lie 10.4 Å apart. There, at one mean-value k-point, away from Γ, VASP relaxed 25 defect structures with PBEsol, and then, with r²SCAN+rVV10, the best at each charge that the defect held. A relaxation stops, often at its first step in the second functional, once it is predicted to gain under 4 meV more in the first or 8 meV in the second, and that gain is counted. One that runs out of steps may have up to 50 meV left. The size correction (after Kumagai and Oba) uses a static permittivity taken as 18 to over 200 by axis. In our DFT code's perturbation theory with r²SCAN a polar vibration is imaginary, at 100i cm⁻¹, so the crystal has no static permittivity of its own, and that vibration is taken as real and very soft.", "VASP then ran HSE06 on four of the defect's structures and on the perfect cell, with the atoms held. Those are the states that were stable in r²SCAN or might become so, and the hybrid hasn't tested any other charge. The valence-band top is the perfect cell's highest level, moved by r²SCAN's step from its k-point to the true top, and the gap of 1.0 eV is HSE06's by our DFT code. These values leave out spin–orbit coupling, which narrows the ground state's gap by 0.34 eV.", "As the Fermi level rises through the gap, the defect's charge goes from +1 to −3. (+1/−3) lies 0.11 eV above the valence-band top and 0.87 eV below the conduction-band bottom. It takes more than one electron at once (negative U), and there the charge 0 lies 0.32 eV higher by a hydrogen-like estimate, −1 lies 0.21 eV higher by a hydrogen-like estimate and −2 lies 0.10 eV higher by a hydrogen-like estimate.", "Counting from the valence-band top, the study from r²SCAN+rVV10's energies, in the same gap, has (+1/−3) at 0.02 eV.", "At a charge of −3, its 6 nearest S (at first 2.71 to 2.97 Å away) move by up to 0.1 Å outwards and 0.1 Å inwards. At a charge of +1, one S atom nearby moves 2.5 Å, into the empty site, and then has 2 S at 2.07 Å.", "The level (+1/−3) lies so near the valence-band top that the charge +1 may not be stable."], "on_the_method": {"known_error": "This sort of defect wasn't checked systematically, but donors' levels deeper than 0.1 eV were 0.3 eV from measured ones on average, and anion vacancies' 0.5 eV."}}, "run_times": {"this_property": ["Our DFT code, r²SCAN single point (9 atoms, 72 k-points): 7 s on 4 vCPUs (Intel Xeon Platinum 8375C).", "Our DFT code, r²SCAN single point (9 atoms, 225 k-points): 8 s on 4 vCPUs (AMD EPYC).", "Our DFT code, r²SCAN single point with band energies, 4 runs (9 atoms, 144 k-points): from 4 s (bands at 4 k-points) to 16 s (bands at 96 k-points) on 4 vCPUs (AMD EPYC), summing to 36 s.", "Our DFT code, HSE06 single point with band energies (9 atoms, 98 k-points, bands at 3 k-points): 64 s on 16 vCPUs (AMD EPYC).", "Our DFT code, r²SCAN DFPT Γ-point phonons, permittivity and Born charges with their ground state (9 atoms, 144 k-points, 972-point k-mesh for the density and further k-points of its own for the field's response): 3.7 min on 4 vCPUs (AMD EPYC 9R45).", "pydefect, finite-size charge corrections, 29 runs: 2 to 5 s each on 4 vCPUs, summing to 1.8 min.", "Its runs, timed or not, include those on the perfect crystal, and the semilocal search for the defect's structures."]}}